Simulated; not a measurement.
{"formula": "Sc4Co2NiGa", "space_group": "R-3m", "property": "relaxed structure and formation energy", "method": {"name": "r²SCAN", "program": "dft", "known_error": "On magnetic metals in our tests, it missed measured formation enthalpies by 0.08 eV per atom and volumes by 2% on average. Its competing phases and elements may have used any of our builds. Put on one zero, their energies agreed within 0.13 meV per atom in nine of ten, but about one magnetic run in fifty ended in another state."}, "notes": ["A learned potential took the relaxation's first steps, and DFT finished it. No distortion of lower symmetry was looked for, except any that an order of spins or orbitals brings, so the crystal may be unstable against one.", "The hull is built from a list of measured and predicted phases of these elements, in the same method. Most of those were relaxed by a learned potential and then loosely by DFT, which in a few left the potential's cell as it was.", "In our tests the cohesive energies of 22 transition metals missed by 0.4 eV per atom on average, and a compound carries its elements' errors in proportion.", "The states at the Fermi level are averaged over about 0.1 eV.", "A label such as Sc1 counts that element's sites, in the structure's order.", "Our list of phases has no other structure of this formula, so none was compared.", "r²SCAN puts the magnetic metals Cr, Fe and Co too low in energy beside many of their compounds, so one that has been made can seem unstable, most of all where that element is among its competing phases. In our tests, the formation energies of CoSb, Co₂P, Zr₂Co, HfCo₂, FeGe, FeSi and Cr₃Si lay about 0.1 to 0.2 eV per atom above measured ones, but those of Pt's alloys with Cr or Fe (CrPt₃, FePt, FePt₃ and Fe₃Pt) lay about as far below.", "r²SCAN can give a metal moments that are too large, or that the real one lacks, and can choose the wrong order."], "structure": {"cell": {"a": 4.537, "c": 22.268}, "sites": [["Sc", "6c", 0, 0, 0.1215], ["Sc", "6c", 0, 0, 0.3723], ["Co", "6c", 0, 0, 0.2485], ["Ni", "3a", 0, 0, 0], ["Ga", "3b", 0, 0, 0.5]], "relaxed_in": "r²SCAN", "before_relaxation": {"source": "a calculated one from the Alexandria database", "space_group": "R-3m", "cell": {"a": 4.527, "c": 22.229}, "sites": [["Sc", "6c", 0, 0, 0.1209], ["Sc", "6c", 0, 0, 0.3718], ["Co", "6c", 0, 0, 0.2484], ["Ni", "3a", 0, 0, 0], ["Ga", "3b", 0, 0, 0.5]]}}, "values": {"formation_energy_eV_per_atom": -0.448, "energy_above_hull_meV_per_atom": 18, "cohesive_energy_eV_per_atom": 4.58, "band_gap_eV": 0.0, "states_at_fermi_level_per_eV_per_atom": 0.39, "unenhanced_sommerfeld_coefficient_mJ_per_K2_per_mol_of_atoms": 0.93, "density_g_per_cm3": 5.35, "volume_Å3_per_atom": 16.54, "magnetic_order": "ferromagnetic", "kind_of_order_is_decided_in_this_method": true, "net_moment_μB_per_formula_unit": 1.77, "dimensions_of_bonding": 3, "is_polar": false, "nearest_neighbours_Å": {"Sc–Ni": 2.71, "Sc–Co": 2.74, "Sc–Ga": 2.81}, "neighbours": {"Sc1": "1 Ni at 2.71 Å, 4 Co (3 at 2.74 and 1 at 2.83 Å), 3 Ga at 2.81 Å and 6 Sc (3 at 3.20 and 3 at 3.30 Å)", "Sc2": "4 Co (1 at 2.76 and 3 at 2.81 Å), 3 Ni at 2.76 Å, 1 Ga at 2.84 Å and 6 Sc (3 at 3.14 and 3 at 3.20 Å)", "Co": "8 Sc at 2.74 to 2.83 Å, 3 Ga at 3.19 Å and 3 Ni at 3.23 Å", "Ni": "8 Sc (2 at 2.71 and 6 at 2.76 Å) and 6 Co at 3.23 Å", "Ga": "8 Sc (6 at 2.81 and 2 at 2.84 Å) and 6 Co at 3.19 Å"}, "lowest_mixture_of_other_formulas": [{"formula": "Sc2CoGa", "space_group": "P4/mmm", "share_of_atoms": 0.5, "formation_energy_eV_per_atom": -0.531, "structure_is_from": "Alexandria"}, {"formula": "Sc2CoNi", "space_group": "P4/mmm", "share_of_atoms": 0.5, "formation_energy_eV_per_atom": -0.401, "structure_is_from": "Alexandria"}], "energy_above_that_mixture_meV_per_atom": 18}, "notes_on_the_results": {"notes": ["The formation energy is relative to hcp Sc (ferromagnetic in r²SCAN, unlike the real metal; the moments lower that metal by about 40 meV per Sc atom), ferromagnetic fcc Co (lower in r²SCAN than its usual form), ferromagnetic fcc Ni and α-Ga."]}, "run_times": {"relaxation_and_ground_state": ["The learned potential PET-OMat, first guess at the structure, which DFT may not use (8 atoms): 13 s on 4 vCPUs (Intel Xeon).", "r²SCAN single point, 6 runs (8 atoms): from 9 s (64 k-points, spin-polarised) to 27 s (392 k-points, spin-polarised, light settings) on 4 vCPUs (AMD EPYC), summing to 93 s.", "r²SCAN single point, 10 runs (spin-polarised): from 9 s (16 atoms, 196 k-points, light settings) to 35 s (32 atoms, 108 k-points, light settings) on 16 vCPUs (AMD EPYC), summing to 2.8 min.", "r²SCAN relaxation, 2 runs (spin-polarised, 5 steps): 12 s (8 atoms, 338 k-points) and 15 s (16 atoms, 128 k-points) on 16 vCPUs (AMD EPYC).", "r²SCAN single point with band energies (8 atoms, 864 k-points, bands at 180 k-points, spin-polarised): 13 s on 16 vCPUs (AMD EPYC).", "Together these used 62 vCPU-minutes."]}}